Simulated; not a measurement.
{"formula": "La3Mn2Sb3O14", "space_group": "R-3m", "property": "effective masses", "method": {"name": "r²SCAN+U without spin–orbit coupling or phonons, as the bare bands' conductivity masses, averaged over each edge's carriers at 300 K", "program": "The DFT code and BoltzTraP2 26.3.1"}, "notes": ["A carrier's mass is the harmonic mean over directions.", "The distance to the next band is the least at one k-point, among the states within 0.1 eV of the edge.", "A density-of-states mass is that of one band with both spins which would hold as many carriers.", "The moments are held in their order, which a real crystal may have lost at 300 K. Another order, even of nearly the same energy, can halve or double a heavy mass.", "These masses can depend strongly on the U, and with the same U two codes differed by a quarter in one of our tests. Real carriers in such a crystal may hop as small polarons, which are left out.", "The remaining notes are on the crystal's structure and ground state.", "In our tests on oxides of divalent Mn or Ni, the gap in r²SCAN with a U was mostly too narrow, by up to 1.8 eV.", "r²SCAN+U can choose the wrong magnetic order, or give one to a crystal that really has none."], "caution": "Some of these results are doubtful; see the notes after them.", "values": {"electron_mass_mₑ": 0.44, "electron_masses_by_direction_mₑ": {"in the ab plane": 0.42, "along c": 0.5}, "electron_density_of_states_mass_mₑ": 0.29, "effective_density_of_conduction_states_at_300_K_per_cm3": 3.9e+18, "conduction_bottom_at": "Γ", "distance_to_the_next_conduction_band_of_its_spin_eV": 1.66, "distance_to_the_conduction_bottom_of_the_other_spin_eV": 0.07, "hole_mass_mₑ": 7.2, "hole_masses_by_direction_mₑ": {"in the ab plane": 11, "along c": 4.1}, "hole_density_of_states_mass_mₑ": 8.1, "effective_density_of_valence_states_at_300_K_per_cm3": 5.8e+20, "valence_top_at": "Γ", "distance_to_the_next_valence_band_of_its_spin_eV": 0.0, "distance_to_the_valence_top_of_the_other_spin_eV": 0.7}, "structure": {"cell": {"a": 7.566, "c": 17.813}, "sites": [["La", "9d", 0.5, 0, 0.5], ["Mn", "3a", 0, 0, 0], ["Mn", "3b", 0, 0, 0.5], ["Sb", "9e", 0.5, 0, 0], ["O", "6c", 0, 0, 0.1131], ["O", "18h", 0.1312, 0.8688, 0.6852], ["O", "18h", 0.1472, 0.8528, 0.4415]], "relaxed_in": "r²SCAN+U (U = 1.7 eV on Mn)", "starting_structure": "a calculated one from the Materials Project"}, "ground_state": {"method": "r²SCAN+U", "program": "dft", "energy_above_hull_meV_per_atom": 0, "magnetic_order": "ferrimagnetic", "kind_of_order_is_decided_in_this_method": false}, "notes_on_the_results": {"notes": ["Two bands of one spin meet at the valence top.", "The remaining notes are on the crystal's structure and ground state.", "The magnetic order is undecided, since the lowest states are too close to rank with confidence."], "on_the_method": {"known_error": "We have no test on magnets or on bands as narrow as its holes', whose masses depend strongly on the functional and the U, and whose real carriers often hop as small polarons."}}, "run_times": {"this_property": ["r²SCAN+U single point with band energies, 6 runs (22 atoms, 6×6×6 k-mesh, spin-polarised): from 15 s (bands at 3 k-points) to 50 s (bands at 320 k-points) on 16 vCPUs (AMD EPYC), summing to 3.5 min.", "BoltzTraP2, band interpolation and Boltzmann transport (22 atoms, 4 bands, 294 irreducible k-points): 14 s on 4 vCPUs (AMD EPYC).", "Together these used 56 vCPU-minutes."]}}